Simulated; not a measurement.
{"material": "amorphous HfO₂", "defect": "interstitial Ag", "method": "These results are calculated by density functional theory, in the hybrid HSE06 unless a key names another functional. The film is modelled by 6 periodic cells, with no surface, which were chosen from 12 for a low energy and a wide gap. First the learned potential PET-MAD-S 1.6 quenched them from the melt at about 70 K/ps, with springs to keep hot anions from pairing. r²SCAN then aged each by keeping whichever of over 100 local disturbances lowered it, and r²SCAN+rVV10 relaxed it to zero stress. Plain r²SCAN then relaxed its atoms once more. Each site is a random hollow of a cell. The film only relaxes about the defect, and isn't melted or annealed with it, so an impurity that was there during growth may be bonded otherwise. The search can move the defect by a bond or more, and to another place at each charge. Our plane-wave PAW DFT code relaxed each charge at fixed volume and spin, first in r²SCAN (500 eV) from distorted starts and from the neighbouring charges' structures, and then in HSE06 (450 eV) from the best of those, at Γ. Spin–orbit coupling and zero-point motion are left out. Charged cells have Kumagai and Oba's correction, and vertical levels that of Gake et al., both in our own code, with the film's dielectric constants from perturbation theory in r²SCAN, at Γ in one to three of its cells.", "known_error": "In our tests, mostly on vacancies, H and main-group guests in oxides and nitrides, a site's thermodynamic level in HSE06 moved by 0.05 eV in VASP at the same structures (root mean square), by 0.2 in a cell four times as large, and by 0.2 with 60% more starts, which moved a mean of six sites by 0.1. Most hardly moved, and a few by 1 eV or more. Those starts moved HSE06's vertical levels by 0.4 eV, and formation energies in both HSE06 and r²SCAN by 0.2, apart from two sites in Si₃N₄. Where we compared them, HSE06's gaps of such cells lay from about 1.5 eV under measured ones (SiO₂ and AlN) to about 1 over (Nb₂O₅), so whether a level near an edge is in a real film's gap isn't settled.", "check_against_measurements": "In HSE06, eleven vertical levels in amorphous oxides were 0.9 eV from measured absorption, photoemission and detrapping energies (root mean square), which misses our bar of 0.6, though an absorption also has the attraction that these leave out. The error in a change was 1.2 eV, against 2.1 for predicting none. HSE06's thermodynamic levels in two silicate glasses failed against redox potentials in melts: under 80% of pairs were in order, and changes were worse than predicting none. A melt compensates each charge and these cells don't, and the errors follow the defect's charge, by about 1 eV for each unit.", "definitions": "A level is the Fermi level at which two relaxed charges are equal in energy, whatever barrier lies between them. A vertical level keeps the atoms of its first charge, and has no attraction between electron and hole. Each method's edges are its own highest filled and lowest empty levels of the same cell with nothing added. They can be tail states, and they and the film's own traps can lie on the miscoordinated atoms that a fast quench leaves. U is the level at which a charge gains an electron less that at which it loses one. It is given only at sites where every carrier is on or beside the defect, and the spin on the Ag changes in both steps with no bond between anions made or broken, so its mean needn't be the difference of the mean levels. A carrier counts as spread if under about half of it lies in a sphere of 15 atoms' volume. So small a cell can't hold a shallow, hydrogen-like state. A state with no unpaired electron is spin-restricted. Each method has its own state of each charge, which is the lowest that it found, except that one with a spread carrier has to be 0.7 eV lower to count, and one with a carrier trapped elsewhere 0.5 eV. Charges that weren't tried can be lower, as the film itself can trap further carriers. A bond is any contact within 0.45 Å of the covalent radii's sum that no third atom bridges at over 80°. Formation energies have the Fermi level at the method's own valence edge, and exchange atoms with fcc Ag. They leave out what the glass itself gained, where undoing the defect shows a gain. If the Ag held all the change, its formal valence would be the charge. An atom's spin or share is that in its Voronoi cell.", "charges_tried": ["+3", "+2", "+1", "0", "−1"], "site": "2 of 6", "place_angstrom": [4.44, 0.74, 10.4], "the_host_cells_atoms_by_number_of_bonds_in_r2scan": {"Hf": {"6": 9, "7": 20, "8": 6, "9": 1}, "O": {"2": 1, "3": 37, "4": 32, "5": 2}}, "structure_before_relaxing_made_from_the_r2scan_host": {"lattice_angstrom": [[10.716, 0.198, -0.135], [0.195, 10.856, 0.181], [-0.131, 0.181, 10.721]], "positions_angstrom": {"Hf1": [1.67, 3.96, 5.41], "Hf2": [6.84, 9.04, 3.73], "Hf3": [1.4, 0.49, 5.13], "Hf4": [10.37, 1.7, 2.47], "Hf5": [6.75, 5.89, 2.44], "Hf6": [5.94, 1.47, 8.75], "Hf7": [9.3, 11.17, 10.78], "Hf8": [10.06, 5.91, 7.61], "Hf9": [9.34, 3.9, 4.69], "Hf10": [2.89, 4.46, 9.14], "Hf11": [5.9, 4.32, 7.35], "Hf12": [5.94, 4.17, 10.67], "Hf13": [2.96, 1.64, 7.52], "Hf14": [10.06, 9.2, 4.92], "Hf15": [5.26, 6.97, 9.06], "Hf16": [3.14, 9.58, 9.57], "Hf17": [7.66, 6.71, 5.67], "Hf18": [6.6, 9.41, 0.5], "Hf19": [2.44, 4.19, 1.81], "Hf20": [4.82, 9.37, 6.46], "Hf21": [9.97, 4.2, 0.06], "Hf22": [1.61, 8.99, 2.24], "Hf23": [10.19, 6.52, 2.88], "Hf24": [7.77, 9.19, 8.01], "Hf25": [6.88, 1.93, 2.2], "Hf26": [0.23, 10.12, 8.13], "Hf27": [4.4, 6.13, 4.87], "Hf28": [4.11, 7.13, 1.28], "Hf29": [2.0, 7.46, 6.84], "Hf30": [1.72, 1.21, 0.14], "Hf31": [8.98, 7.84, 10.76], "Hf32": [9.47, 2.66, 7.6], "Hf33": [4.57, 2.64, 4.63], "Hf34": [1.31, 6.86, 10.36], "Hf35": [4.22, 10.75, 2.73], "Hf36": [7.54, 0.67, 5.51], "O37": [5.91, 6.32, 6.53], "O38": [1.08, 9.46, 6.24], "O39": [8.3, 10.36, 4.19], "O40": [10.89, 7.74, 1.1], "O41": [1.42, 5.94, 8.25], "O42": [3.9, 3.96, 0.49], "O43": [8.36, 4.91, 6.44], "O44": [4.77, 8.72, 10.52], "O45": [1.63, 2.27, 1.87], "O46": [2.92, 12.92, 5.52], "O47": [9.86, 4.17, 8.78], "O48": [5.77, 6.01, 0.48], "O49": [3.08, 4.05, 3.8], "O50": [10.38, 2.18, 0.23], "O51": [2.34, 2.45, 9.4], "O52": [8.77, 2.79, 3.06], "O53": [10.02, 6.48, 9.68], "O54": [5.26, 10.09, 4.49], "O55": [4.22, 5.5, 7.98], "O56": [8.57, 6.46, 1.55], "O57": [6.48, 1.84, 4.32], "O58": [3.57, 8.38, 7.98], "O59": [6.67, 10.97, 7.29], "O60": [7.33, 10.84, 9.79], "O61": [0.13, 5.08, 4.43], "O62": [7.0, 8.8, 5.87], "O63": [0.42, 2.4, 4.34], "O64": [8.83, 2.14, 5.75], "O65": [1.35, 4.74, 10.56], "O66": [10.68, 10.97, 4.02], "O67": [6.36, 8.0, 1.96], "O68": [7.37, 2.75, 7.96], "O69": [8.59, 9.35, 1.06], "O70": [3.64, 8.67, 2.54], "O71": [2.53, 3.62, 7.25], "O72": [4.54, 1.8, 2.78], "O73": [8.55, 0.98, 1.52], "O74": [10.65, 4.05, 6.44], "O75": [2.51, 5.83, 5.66], "O76": [3.22, 0.0, 0.67], "O77": [6.55, 5.36, 8.98], "O78": [4.63, 5.95, 2.85], "O79": [8.79, 7.82, 4.11], "O80": [1.26, 8.44, 8.75], "O81": [4.18, 0.38, 8.78], "O82": [0.54, 10.55, 1.32], "O83": [3.32, 10.74, 6.54], "O84": [2.19, -0.24, 3.37], "O85": [8.21, 5.38, 3.88], "O86": [5.37, 4.34, 5.25], "O87": [2.31, 6.24, 1.68], "O88": [6.34, 3.89, 2.11], "O89": [6.27, 7.04, 4.18], "O90": [4.9, 2.24, 6.76], "O91": [5.87, 8.63, 8.04], "O92": [10.81, 4.87, 1.8], "O93": [6.27, 1.91, 0.17], "O94": [0.72, 1.14, 7.0], "O95": [8.09, 4.01, 0.23], "O96": [6.27, 10.57, 2.16], "O97": [10.72, 7.36, 6.23], "O98": [2.37, 8.43, 0.4], "O99": [3.75, 7.97, 5.53], "O100": [9.25, 10.14, 6.7], "O101": [8.51, 7.34, 7.49], "O102": [0.61, 8.02, 3.7], "O103": [9.55, 9.42, 9.36], "O104": [4.92, 3.32, 8.99], "O105": [7.22, 8.08, 9.89], "O106": [3.35, 6.57, 10.04], "O107": [1.63, 10.9, 9.43], "O108": [9.58, 1.03, 8.72], "Ag109": [4.44, 0.74, 10.4]}}, "gap_in_hse06_ev": 5.43, "gap_in_r2scan_ev": 4.33, "levels": [{"charges": "+3/+2", "above_valence_edge_in_hse06_ev": 1.14, "below_conduction_edge_in_hse06_ev": 4.3, "above_valence_edge_in_r2scan_ev": 0.55}, {"charges": "+2/+1", "above_valence_edge_in_hse06_ev": 0.95, "below_conduction_edge_in_hse06_ev": 4.48, "above_valence_edge_in_r2scan_ev": 0.41}, {"charges": "+1/0", "above_valence_edge_in_hse06_ev": 4.19, "below_conduction_edge_in_hse06_ev": 1.24, "above_valence_edge_in_r2scan_ev": 3.37}, {"charges": "0/−1", "above_valence_edge_in_hse06_ev": 3.53, "below_conduction_edge_in_hse06_ev": 1.9, "above_valence_edge_in_r2scan_ev": 2.73}, {"charges": "+3/+1", "above_valence_edge_in_hse06_ev": 1.04, "below_conduction_edge_in_hse06_ev": 4.39, "above_valence_edge_in_r2scan_ev": 0.48}, {"charges": "+1/−1", "above_valence_edge_in_hse06_ev": 3.86, "below_conduction_edge_in_hse06_ev": 1.57, "above_valence_edge_in_r2scan_ev": 3.05}], "vertical_levels": [{"from_charge": "+3", "to_charge": "+2", "above_valence_edge_in_hse06_ev": 2.46, "below_conduction_edge_in_hse06_ev": 2.97}, {"from_charge": "+2", "to_charge": "+3", "above_valence_edge_in_hse06_ev": -0.5, "below_conduction_edge_in_hse06_ev": 5.93, "notes_on_hse06": ["Here it lies within the valence band."]}, {"from_charge": "+2", "to_charge": "+1", "above_valence_edge_in_hse06_ev": 2.19, "below_conduction_edge_in_hse06_ev": 3.25}, {"from_charge": "+1", "to_charge": "+2", "above_valence_edge_in_hse06_ev": -0.19, "below_conduction_edge_in_hse06_ev": 5.62, "notes_on_hse06": ["Here it lies within the valence band."]}, {"from_charge": "0", "to_charge": "+1", "above_valence_edge_in_hse06_ev": 2.76, "below_conduction_edge_in_hse06_ev": 2.67}, {"from_charge": "0", "to_charge": "−1", "above_valence_edge_in_hse06_ev": 4.61, "below_conduction_edge_in_hse06_ev": 0.82}, {"from_charge": "−1", "to_charge": "0", "above_valence_edge_in_hse06_ev": 2.43, "below_conduction_edge_in_hse06_ev": 3.0}], "u_by_charge_in_hse06_ev": {"+2": -0.19, "+1": 3.24, "0": -0.67}, "states_in_hse06": [{"charge": "+3", "unpaired_electrons": 0, "carriers": "on or beside the defect", "lowest_of_the_charges_tried_at_fermi_levels": "below 1.04 eV", "formation_energy_in_r2scan_ev": -1.23, "correction_included_in_hse06_ev": 1.55, "bonds_of_the_added_Ag": "O at 1.96, O at 1.98, O at 2.02, O at 2.08, O at 2.38 Å", "other_minima": [{"uncorrected_energy_over_this_in_hse06_ev": 0.62, "unpaired_electrons": 2}], "unpaired_electrons_tried_in_either_method": [0, 2], "starts": {"HSE06": 2, "r²SCAN": 21}, "largest_force_ev_per_angstrom": 0.027, "relaxed_positions_of_atoms_that_moved_over_0.15_angstrom": {"Hf4": [10.16, 1.61, 2.57], "Hf12": [6.14, 4.24, 10.6], "Hf16": [3.23, 9.53, 9.45], "Hf19": [2.39, 4.44, 1.87], "Hf21": [10.02, 4.35, 0.14], "Hf25": [6.82, 1.96, 2.35], "Hf30": [1.46, 1.16, -0.02], "Hf32": [9.59, 2.63, 7.69], "O42": [4.03, 4.07, 0.47], "O45": [2.23, 2.39, 1.42], "O50": [10.58, 2.42, 0.65], "O52": [8.65, 2.73, 3.19], "O56": [8.66, 6.24, 1.44], "O65": [1.41, 4.88, 10.59], "O72": [4.63, 1.72, 2.95], "O76": [3.29, 0.16, 0.68], "O87": [2.33, 6.46, 1.68], "O92": [11.01, 4.91, 1.89], "O93": [6.01, 1.91, 0.29], "O95": [8.19, 3.75, 0.17], "O98": [2.36, 8.58, 0.32], "O104": [5.09, 3.33, 9.0], "O107": [1.84, 10.95, 9.22], "O108": [9.97, 1.15, 9.06], "Ag109": [3.9, 2.28, 11.41]}}, {"charge": "+2", "unpaired_electrons": 1, "carriers": "on or beside the defect", "formation_energy_in_r2scan_ev": -0.68, "correction_included_in_hse06_ev": 0.93, "bonds_of_the_added_Ag": "O at 2.06, O at 2.17, O at 2.27, O at 2.27, O at 2.34 Å", "atoms_with_most_spin": [{"atom": "Ag109", "spin": 0.42}, {"atom": "O42", "spin": 0.26, "from_the_added_atom_angstrom": 2.1, "bonds": "Ag at 2.06, Hf at 2.14, Hf at 2.35, Hf at 2.37 Å"}, {"atom": "O51", "spin": 0.12, "from_the_added_atom_angstrom": 2.3, "bonds": "Hf at 2.03, Hf at 2.14, Hf at 2.22, Ag at 2.27 Å"}], "other_minima": [{"uncorrected_energy_over_this_in_hse06_ev": 0.32, "unpaired_electrons": 1}], "unpaired_electrons_tried_in_either_method": [1], "starts": {"HSE06": 2, "r²SCAN": 13}, "largest_force_ev_per_angstrom": 0.042, "relaxed_positions_of_atoms_that_moved_over_0.15_angstrom": {"Hf12": [6.09, 4.24, 10.63], "Hf19": [2.28, 4.23, 1.87], "Hf30": [1.46, 1.13, 0.08], "O51": [2.43, 2.46, 9.55], "O107": [1.77, 10.97, 9.25], "O108": [9.74, 1.05, 8.83], "Ag109": [3.93, 2.14, 11.22]}}, {"charge": "+1", "unpaired_electrons": 0, "carriers": "on or beside the defect", "lowest_of_the_charges_tried_at_fermi_levels": "above 1.04 eV and below 3.86 eV", "formation_energy_in_r2scan_ev": -0.27, "correction_included_in_hse06_ev": 0.39, "bonds_of_the_added_Ag": "O at 2.23, O at 2.25, O at 2.28, O at 2.46 Å", "unpaired_electrons_tried_in_either_method": [0, 2], "starts": {"HSE06": 1, "r²SCAN": 12}, "largest_force_ev_per_angstrom": 0.034, "relaxed_positions_of_atoms_that_moved_over_0.15_angstrom": {"Hf30": [1.53, 1.16, 0.1], "O76": [3.04, -0.07, 0.75], "O93": [6.51, 1.97, 0.16], "O95": [8.15, 4.23, 0.26], "O107": [1.72, 10.94, 9.31], "Ag109": [4.17, 1.94, 11.12]}}, {"charge": "0", "unpaired_electrons": 1, "carriers": "on or beside the defect", "formation_energy_in_r2scan_ev": 3.1, "bonds_of_the_added_Ag": "O at 2.39, O at 2.42, Hf at 2.90, Hf at 2.97, Hf at 3.02 Å", "atoms_with_most_spin": [{"atom": "Ag109", "spin": 0.24}, {"atom": "Hf18", "spin": 0.17, "from_the_added_atom_angstrom": 3.4, "bonds": "O at 2.04, O at 2.05, O at 2.05, O at 2.10, O at 2.15, O at 2.21 Å"}], "unpaired_electrons_tried_in_either_method": [1], "starts": {"HSE06": 1, "r²SCAN": 11}, "largest_force_ev_per_angstrom": 0.036, "relaxed_positions_of_atoms_that_moved_over_0.15_angstrom": {"Hf5": [6.85, 5.9, 2.32], "Hf6": [5.93, 1.33, 8.5], "Hf7": [8.87, 11.62, 10.87], "Hf12": [6.12, 4.16, 10.68], "Hf13": [2.84, 1.57, 7.58], "Hf21": [9.95, 4.38, 0.11], "Hf22": [1.56, 9.17, 2.13], "Hf23": [10.23, 6.67, 2.91], "Hf25": [7.0, 1.94, 2.39], "Hf30": [1.33, 1.16, 0.0], "Hf31": [9.02, 8.05, 10.76], "Hf32": [9.67, 2.62, 7.56], "Hf36": [7.62, 0.84, 5.66], "O39": [8.25, 10.41, 4.39], "O45": [1.56, 2.29, 1.7], "O47": [9.71, 4.16, 8.81], "O50": [10.11, 2.36, 0.4], "O55": [4.32, 5.38, 8.07], "O56": [8.6, 6.87, 1.71], "O59": [6.51, 10.84, 7.11], "O60": [7.29, 10.78, 9.6], "O64": [9.05, 2.2, 5.68], "O68": [7.54, 2.36, 7.67], "O69": [8.52, 9.57, 0.92], "O73": [8.64, 0.86, 1.93], "O76": [2.79, -0.05, 0.77], "O82": [0.36, 10.66, 1.28], "O92": [10.81, 5.02, 1.79], "O93": [7.19, 1.98, 0.13], "O95": [8.09, 4.66, 0.53], "O100": [9.21, 10.28, 6.79], "O102": [0.59, 8.19, 3.67], "O103": [9.5, 9.37, 9.21], "O104": [5.21, 3.18, 9.05], "O107": [1.8, 10.94, 9.2], "O108": [9.92, 1.15, 9.01], "Ag109": [4.37, 1.72, 11.0]}}, {"charge": "−1", "unpaired_electrons": 0, "carriers": "on or beside the defect", "lowest_of_the_charges_tried_at_fermi_levels": "above 3.86 eV", "formation_energy_in_r2scan_ev": 5.84, "correction_included_in_hse06_ev": -0.27, "bonds_of_the_added_Ag": "O at 2.43, Hf at 2.85, Hf at 2.90, Hf at 2.92, Hf at 3.06, Hf at 3.22 Å", "unpaired_electrons_tried_in_either_method": [0], "starts": {"HSE06": 1, "r²SCAN": 16}, "largest_force_ev_per_angstrom": 0.043, "relaxed_positions_of_atoms_that_moved_over_0.15_angstrom": {"Hf5": [6.88, 5.85, 2.26], "Hf6": [5.94, 1.38, 8.57], "Hf7": [8.85, 11.63, 10.68], "Hf12": [6.17, 4.01, 10.64], "Hf15": [5.39, 6.85, 9.17], "Hf21": [9.94, 4.38, 0.07], "Hf22": [1.55, 9.15, 2.13], "Hf25": [6.83, 1.84, 2.5], "Hf30": [1.41, 1.19, 0.06], "Hf31": [9.03, 8.09, 10.76], "Hf32": [9.61, 2.67, 7.53], "Hf35": [4.2, 10.62, 2.8], "Hf36": [7.6, 0.85, 5.71], "O37": [5.96, 6.2, 6.45], "O39": [8.21, 10.45, 4.36], "O47": [9.68, 4.21, 8.78], "O50": [10.19, 2.36, 0.33], "O56": [8.59, 6.89, 1.69], "O57": [6.46, 1.91, 4.49], "O58": [3.43, 8.53, 7.87], "O59": [6.5, 10.82, 7.15], "O60": [7.24, 10.7, 9.56], "O64": [9.1, 2.15, 5.66], "O68": [7.4, 2.42, 7.43], "O69": [8.5, 9.59, 0.91], "O72": [4.52, 1.68, 2.94], "O73": [8.47, 1.02, 1.69], "O76": [2.84, -0.07, 0.8], "O77": [6.68, 5.23, 8.93], "O81": [4.13, 0.28, 8.63], "O82": [0.36, 10.67, 1.29], "O83": [3.28, 10.8, 6.41], "O85": [8.32, 5.44, 3.78], "O88": [6.33, 3.72, 2.04], "O91": [5.79, 8.46, 8.03], "O93": [7.5, 2.14, -0.64], "O95": [8.09, 4.65, 0.6], "O96": [6.34, 10.49, 2.35], "O102": [0.57, 8.18, 3.67], "O103": [9.47, 9.44, 9.23], "O104": [5.06, 3.25, 8.99], "O107": [1.74, 10.94, 9.25], "O108": [9.84, 1.15, 8.85], "Ag109": [4.57, 1.61, 11.07]}}]}